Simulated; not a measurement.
{"formula": "Sr3V2O7", "space_group": "I4/mmm", "property": "magnetic ordering temperature, exchange couplings and magnons", "method": {"name": "r²SCAN linear response, with a classical Monte Carlo", "program": "The DFT code and UppASD 6.0.2", "known_error": "On insulators it came within a fifth of the measured ordering temperature for 10 of 16 in our first test, but within a quarter for only 3 of 11 in a second, where it gave 0.5 to 5 times the measured one."}, "notes": ["These values belong to the calculated collinear order, which may well not be the real one, and another order would have others.", "The spins are turned slightly, with all the electrons free to relax, and the energy is mapped on E = −Σ J e·e over pairs of unit vectors, so a positive J favours parallel spins.", "The response is on a k-mesh of 324 points, with 252 empty bands and a smearing of 0.1 eV.", "The response leaves out the U with which the crystal was relaxed.", "The Curie–Weiss temperature is much rougher than an ordering temperature, and can have the wrong sign where couplings compete.", "The remaining notes are on the crystal's structure and ground state.", "The measured crystal that matches it was made under high pressure, and may be only metastable at normal pressure.", "r²SCAN+U can choose the wrong magnetic order, or give one to a crystal that really has none.", "A U can give moments to a compound with one d electron that really has none, as it does the metal SrVO₃, and VO₂, whose ions really pair."], "caution": "Some of these results are doubtful; see the notes after them.", "values": {"neel_temperature_K": null}, "structure": {"cell": {"a": 3.917, "c": 19.708}, "sites": [["Sr", "2a", 0, 0, 0], ["Sr", "4e", 0, 0, 0.1802], ["V", "4e", 0, 0, 0.4025], ["O", "2b", 0, 0, 0.5], ["O", "4e", 0, 0, 0.3083], ["O", "8g", 0, 0.5, 0.0953]], "relaxed_in": "r²SCAN+U (U = 1 eV on V)", "starting_structure": "a measured one from the Crystallography Open Database"}, "ground_state": {"method": "r²SCAN+U", "program": "dft", "energy_above_hull_meV_per_atom": 7, "magnetic_order": "antiferromagnetic", "kind_of_order_is_decided_in_this_method": false}, "notes_on_the_results": {"notes": ["Since this calculation closes the gap, none of the figures below is given as a value.", "In this calculation it is a metal, although the ground state has a gap, so what follows are a metal's couplings and may be far from the insulator's. Its spins are V 0.92 μB, with what they induce around them.", "The chief couplings in meV, each with the first atom's number of such neighbours and how their spins lie: V–V +23.8 (1 at 3.84 Å, opposed), −5.4 (4 at 3.92 Å, opposed), +9.0 (4 at 5.49 Å, parallel), −1.3 (4 at 5.54 Å, parallel), +1.0 (4 at 6.62 Å, half opposed), +4.6 (4 at 7.83 Å, parallel), +3.0 (4 at 8.73 Å, opposed).", "All of one atom's couplings add up to: V +31.6 meV. In such a sum each counts as positive where it favours this order. The model fades them out between 7 and 14 Å, and each sum is of the faded ones, though the chief couplings are given whole. In the model, parallel spins lie 19 meV per spin below this order, with the structure held.", "Cooled in UppASD, the model ends in another collinear order, 19 meV per spin below this order. That gain is 55.1% of the cooled state's energy. In that state the V–V pairs at 3.84 Å that are opposed in this order have a mean cosine of +1.00, and the V–V pairs at 3.92 Å that are opposed in this order have a mean cosine of +1.00.", "In a classical Monte Carlo (UppASD) the cooled state orders at 204 K, against 272 K in mean field. That state isn't the collinear order that was calculated. Couplings from small turns may not hold so far from the calculated order, so they suggest only that turning some spins would lower it. Moments this small change their size as they turn, which the model leaves out, so the temperatures may be wrong by a factor of two or more. The Curie–Weiss temperature is +272 K.", "The remaining notes are on the crystal's structure and ground state.", "The magnetic order is undecided, since a last start reached a state below the one that is given, and no other orders were tried there.", "Against the structure on which the magnetic orders were first compared, the lowest one's relaxation strains the crystal by up to 1.9% and shifts atoms by up to 0.07 Å.", "Relaxed from bonds that are long and short in turn from ion to ion, which the starting structure's symmetry forbids, the crystal reaches a state with parallel spins that lies 43 meV per V below the state that is given, with a gap of about 0.6 eV. That shifts atoms by up to 0.07 Å, and the gain includes any tilts or other moves that come with it. So it would distort, and the values are the undistorted crystal's."]}, "run_times": {"this_property": ["r²SCAN single point (24 atoms, 75 k-points, spin-polarised, light settings): 8 s on 16 vCPUs (AMD EPYC).", "r²SCAN single point with exchange couplings (24 atoms, 324 k-points, spin-polarised): 54 min on 16 vCPUs (AMD EPYC).", "UppASD, classical Heisenberg Monte Carlo temperature scan with the model's ground state (4 spins and 282 couplings per cell, supercells of some thousands of spins): 36 s on 16 vCPUs (AMD EPYC).", "Together these used 15 vCPU-hours."]}}